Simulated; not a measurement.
{"material": "amorphous Hf₈₀Lu₁₂Ti₈ oxide", "nominal_atomic_percent": {"Hf": 27.21, "Lu": 4.08, "O": 65.99, "Ti": 2.72}, "how_its_cells_were_made": "The learned potential PET-MAD-S 1.6 cooled 6 melts of about 100 atoms (starting temperature 4100 to 4500 K) at 91 to 290 K/ps, with its pressure corrected to DFT's, to 45% of their starting temperature, and then to 300 K in a few ps. VASP, in r²SCAN+rVV10 without spin, then relaxed each glass's atoms and volume at 0 K. Springs kept the hot anions from pairing. So fast a quench leaves more disorder than a real glass has, and the composition may really crystallise or unmix.", "cell": "Number 5 of 5. One cell's values scatter about the glass's.", "atoms_in_the_cell": {"Hf": 27, "Lu": 4, "O": 66, "Ti": 3}, "structure": {"method": "A learned potential's quench, last relaxed in r²SCAN+rVV10 by our DFT code.", "cubic_cell_side_angstrom": 10.531, "positions_angstrom": {"Hf": [[9.13, 1.48, 9.58], [3.13, 7.25, 8.32], [0.88, 2.37, 7.52], [8.78, 10.43, 5.99], [0.42, 5.8, 10.08], [6.15, 2.27, 0.69], [0.04, 2.86, 4.57], [4.28, 3.25, 8.17], [7.05, 5.61, 9.88], [2.36, 5.13, 5.98], [0.17, 7.71, 5.4], [5.69, 5.43, 6.55], [5.63, 8.78, 6.76], [1.58, 2.5, 0.53], [1.04, 9.28, 0.34], [3.42, 2.6, 3.57], [8.61, 0.52, 2.15], [9.24, 8.52, 8.84], [5.74, 5.46, 2.99], [3.44, 10.25, 8.92], [3.96, 5.08, 0.46], [0.97, 10.37, 3.49], [3.16, 0.24, 5.87], [8.97, 3.87, 1.51], [9.43, 4.79, 7.5], [3.71, 0.15, 1.53], [6.44, 9.18, 3.71]], "Lu": [[9.11, 7.43, 1.78], [5.99, 8.79, 0.19], [3.52, 7.78, 3.81], [6.57, 2.43, 4.66]], "O": [[8.92, 5.67, 0.4], [7.57, 7.76, 9.66], [3.59, 9.06, 7.19], [5.76, 7.35, 3.56], [9.48, 7.09, 3.79], [5.29, 7.12, 7.66], [5.61, 3.48, 6.63], [10.05, 1.35, 3.39], [3.66, 5.24, 7.56], [6.05, 2.32, 9.11], [7.63, 9.05, 2.01], [9.77, 6.53, 8.52], [9.77, 1.92, 0.99], [0.35, 4.09, 0.69], [3.59, 6.1, 2.35], [0.78, 6.47, 1.68], [10.2, 4.43, 3.23], [1.65, 6.86, 6.84], [10.28, 7.79, 10.49], [2.25, 9.25, 2.15], [4.75, 1.73, 2.16], [7.58, 0.39, 3.96], [10.02, 9.51, 4.59], [1.64, 6.49, 4.29], [0.6, 1.91, 9.41], [5.94, 9.74, 8.45], [0.42, 4.02, 6.2], [7.53, 2.45, 2.35], [2.12, 1.41, 2.26], [2.48, 6.11, 9.94], [3.22, 3.12, 9.97], [7.29, 8.83, 5.64], [2.01, 3.94, 4.23], [5.21, 4.79, 9.36], [10.13, 1.42, 6.14], [4.47, 1.07, 7.58], [9.49, 6.09, 5.92], [5.48, 4.1, 1.37], [4.45, 1.43, 4.81], [6.87, 5.49, 4.93], [7.54, 0.72, 0.34], [7.69, 3.58, 10.48], [4.85, 0.39, 10.46], [7.78, 5.34, 2.59], [10.23, 9.7, 1.93], [9.13, 2.83, 8.1], [7.41, 5.34, 7.87], [4.74, 9.38, 4.99], [0.61, 4.43, 8.6], [8.29, 0.09, 8.14], [4.12, 6.08, 5.22], [6.96, 1.05, 6.28], [2.02, 0.61, 7.53], [2.28, 0.38, 10.51], [5.75, 6.55, 0.7], [10.03, 10.15, 9.85], [2.04, 9.21, 4.86], [2.68, 3.12, 6.87], [9.77, 8.8, 6.92], [1.85, 1.36, 4.72], [4.09, 8.46, 9.8], [1.78, 8.71, 9.06], [5.0, 3.82, 3.91], [2.65, 3.93, 1.76], [8.6, 3.53, 4.97], [4.98, 9.36, 2.24]], "Ti": [[8.67, 5.39, 4.36], [1.66, 5.35, 2.74], [6.43, 0.95, 8.0]]}}, "density": {"method": "The volume that VASP's r²SCAN+rVV10 gave after the learned potential's quench.", "known_error": "It was 4% from the measured density (root mean square) in 45 oxide glasses and dense films.", "g_per_cm3": 9.55}, "thermal_conductivity": {"method": "Calculated by the harmonic theory of Allen and Feldman, in r²SCAN+rVV10 without spin, by our plane-wave PAW DFT code. That relaxed the cell's atoms again at its volume, to 0.003 eV/Å, and found its force constants by perturbation theory, at 500 eV and Γ. They were interpolated to 4×4×4 wavevectors, with the long-ranged forces of the Born charges. A mode's diffusivity sums its couplings to the others by the heat flux, and we gave that sum's delta function a Gaussian's standard deviation of 1.1 meV, which is four spacings of the lower half of the modes. The modes have Bose–Einstein statistics, and the structure is frozen at every temperature. Anharmonicity, the long free paths of sound waves, any electrons' heat and a film's interfaces are left out.", "known_error": "It usually reads low, and it failed its check on films. For about 55 bulk oxide glasses at room temperature, it gave a median 0.8 of the measured value, and 0.65 to 1.1 for eight in ten. About a quarter of those were measured as diffusivities, which we multiplied by our own heat capacities. For 19 oxide and nitride films the median was 0.8 too, but that range was 0.5 to 1.6, and it predicted the changes between one laboratory's films no better than assuming none. In–Zn and In–Ga–Zn oxides read 0.45 to 0.75, and no oxide of Hf or Zr could be checked. Other temperatures are nearly unchecked, and the cold values can be much lower still, as Si₃N₄'s was at 100 K.", "at_300_k_w_per_m_k": 0.902, "along_x_y_and_z_at_300_k_w_per_m_k": [0.867, 0.906, 0.934], "by_temperature_w_per_m_k": {"100 K": 0.422, "150 K": 0.596, "200 K": 0.731, "250 K": 0.831, "300 K": 0.902, "400 K": 0.991, "500 K": 1.04, "600 K": 1.07}}, "dielectric_response": {"method": "Perturbation theory in r²SCAN+rVV10 by our DFT code, on a shifted 2×2×2 mesh, with the ions' part from the harmonic modes at Γ. One soft mode can dominate that part in a cell.", "known_error": "These weren't themselves checked against measurements. In 356 oxide cells both constants were a median 2% above those of a method in VASP, whose static constant erred by about 25% against measured oxides. That one was 1.6 to 1.8 times too high for five of nine films with much La or Zr, and only 0.4 to 0.6 of the four highest measured constants, those of Nb₂O₅, SrTa₂O₆, LaLuO₃ and a bismuth borate.", "electronic_dielectric_constant": 4.65, "static_dielectric_constant": 25.1, "mean_born_charges_e": {"Hf": 5.03, "Lu": 3.98, "O": -2.52, "Ti": 4.8}}, "notes_on_the_results": {"remarks": ["1 of the 6 melts showed Bragg peaks at first, and ended amorphous only when cooled again, faster.", "One melt gave no relaxation. The relaxation stalled."]}, "run_times": ["r²SCAN+rVV10 relaxation, perturbation theory with a field and Allen–Feldman sums in our DFT code (100 atoms): 843 s on 16 vCPUs (AMD EPYC)."]}